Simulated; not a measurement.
{"formula": "CsCeSeF2", "space_group": "Cmcm", "property": "band gap", "method": {"name": "HSE06, without phonons or spin–orbit coupling", "program": "dft", "known_error": "We have no test on such magnets, and in our tests on 44 magnetic insulators of 3d metals HSE06 missed the measured gap by 0.7 eV on average."}, "notes": ["The least direct gap is taken within one spin.", "Coordinates of k are in the reciprocal axes of the conventional cell.", "The remaining notes are on the crystal's structure and ground state.", "r²SCAN leaves the 4f electron of trivalent Ce at the Fermi level, which can make an insulator a metal. A partly filled 4f shell has several states in r²SCAN, and a calculation can end in one that is up to 0.1 eV per atom above the lowest.", "Without a U, r²SCAN+rVV10 can turn an insulating oxide or halide with moments into a metal.", "r²SCAN+rVV10 can give a metal moments that are too large, or that the real one lacks, and can choose the wrong order."], "caution": "The crystal's structure or ground state is in some doubt; see the notes after the results.", "values": {"band_gap_eV": 1.99, "gap_type": "indirect", "valence_top_at": "zone-boundary point k = (0.5, 0.5, 0)", "conduction_bottom_at": "zone-boundary point k = (0, 1, 0)", "least_direct_gap_eV": 2.04, "least_direct_gap_at": "zone-boundary point k = (0, 1, 0)"}, "structure": {"cell": {"a": 4.269, "b": 14.596, "c": 8.456}, "sites": [["Cs", "4c", 0, 0.2639, 0.25], ["Ce", "4a", 0, 0, 0], ["Se", "4c", 0, 0.5302, 0.25], ["F", "8f", 0, 0.1485, 0.5487]], "relaxed_in": "r²SCAN+rVV10", "starting_structure": "a calculated one from the Alexandria database"}, "ground_state": {"method": "r²SCAN+rVV10", "program": "dft", "energy_above_hull_meV_per_atom": 68, "band_gap_eV": 0.0, "magnetic_order": "ferromagnetic", "kind_of_order_is_decided_in_this_method": false}, "notes_on_the_results": {"notes": ["Both edges belong to the majority spin.", "HSE06 was started in more than one way, since it can stay in whichever state of an open shell it begins with.", "The run that is given began from a filling of the orbitals that a search in PBEsol+U had found, with a U on the d or f orbitals in its semilocal first stage alone.", "It ends 7.5 meV per atom below the state that HSE06 reaches from r²SCAN+rVV10's moments alone, on the same structure.", "The structure was relaxed as a metal's, since r²SCAN+rVV10 leaves it no gap.", "The remaining notes are on the crystal's structure and ground state.", "The magnetic order is undecided, since the lowest states are too close to rank with confidence."]}, "run_times": {"this_property": ["HSE06 single point with band energies (10 atoms, 80 k-points, bands at 2 k-points, spin-polarised): 12 min on 16 vCPUs (Intel Xeon).", "HSE06 single point with band energies (10 atoms, 80 k-points, bands at 2 k-points, spin-polarised): 6.4 min on 32 vCPUs (Intel Xeon).", "PBEsol+U single point (10 atoms, 12 k-points, spin-polarised): 22 s on 4 vCPUs (Intel Xeon).", "PBEsol+U single point (10 atoms, 12 k-points, spin-polarised): 9 s on 16 vCPUs (Intel Xeon).", "PBEsol+U search for the lowest filling of the orbitals (10 atoms, 12 k-points, spin-polarised, light settings): 54 s on 4 vCPUs (Intel Xeon).", "Together these used 6.8 vCPU-hours."]}}